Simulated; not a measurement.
{"formula": "AlP", "space_group": "F-43m", "property": "point defect", "of": {"defect": "S on P's site"}, "method": {"name": "HSE06 supercell at one k-point, with the atoms relaxed from where r²SCAN left them after a search in PBEsol, and corrected for its size, with r²SCAN's changes of energy in a larger supercell of 128 atoms", "program": "VASP 6.6.1, with our DFT code for the band gap and the permittivities, and pydefect 0.10.1 for the correction", "known_error": "Twenty donors' levels were 0.13 eV from measured ones on average, but the eight deeper than 0.1 eV were 0.3 off and the worst 1.2; those tests had no larger supercell and no relaxation in the hybrid."}, "notes": ["Charges from +1 to −1 were calculated, in a supercell of 54 atoms whose images lie 11.6 Å apart. There, at one mean-value k-point, away from Γ, VASP relaxed seven defect structures with PBEsol, and then, with r²SCAN, the best at each charge that the defect held. A relaxation stops, often at its first step in the second functional, once it is predicted to gain under 4 meV more in the first or 8 meV in the second, and that gain is counted. One that runs out of steps may have up to 50 meV left. The size correction (after Kumagai and Oba) uses a static permittivity of 9.5.", "A DX centre isn't ruled out, since the search has missed that deep state of charge −1 in other such donors. Only the nearest neighbours are listed, so longer bonds may be left out.", "A shallow level's depth isn't the hybrid's own, since the model takes its mass and permittivity from the study in r²SCAN.", "The remaining notes are on the crystal's structure and ground state.", "The gap in r²SCAN is typically 20 to 30% too narrow, by our tests."], "structure": {"cell": {"a": 5.479}, "sites": [["Al", "4a", 0, 0, 0], ["P", "4c", 0.25, 0.25, 0.25]], "relaxed_in": "r²SCAN", "starting_structure": "a measured one from the Crystallography Open Database"}, "values": {"host_band_gap_eV": 2.29, "stable_charges": [1, 0], "further_charges_may_be_stable": true, "transition_levels": [{"charges": "+1/0", "above_valence_band_eV": 2.24, "below_conduction_band_eV": 0.05, "kind": "shallow donor"}]}, "ground_state": {"method": "r²SCAN", "program": "our DFT code", "energy_above_hull_meV_per_atom": 0, "magnetic_order": "none"}, "notes_on_the_results": {"notes": ["VASP then relaxed the perfect cell and three of the defect's structures in HSE06, on the same lattice. The perfect cell's atoms hardly moved. The valence-band top is the perfect cell's highest level, moved by r²SCAN's step from its k-point to the true top, and the gap of 2.3 eV is HSE06's by our DFT code.", "With r²SCAN, VASP also relaxed the states that are stable or nearly so in a larger supercell, of 128 atoms whose images lie 15.5 Å apart, and corrected them likewise. That changed their energies by 0.00 eV at +1. HSE06 wasn't run in that cell, and its energies at those charges are given the same changes.", "As the Fermi level rises through the gap, the defect's charge goes from +1 to 0. (+1/0) is shallow: no deeper state of its electron was found, and a hydrogen-like model with a calculated band mass of 0.33 free-electron masses binds it by roughly 0.05 eV. No negative state was found to be stable in the gap (though the crossing (+1/−1) lies only 0.43 eV inside the conduction band).", "Counting from the valence-band top, the study from r²SCAN's energies, in the same gap, has (+1/0) shallow, about 0.05 eV from the conduction-band bottom by a hydrogen-like model.", "At a charge of +1, it has 4 Al at 2.44 Å, where P had 4 Al at 2.37 Å.", "The defect's own relaxation in HSE06 gained 0.00 eV at +1, 0.00 eV at 0 and 0.00 eV at −1."]}, "run_times": {"this_property": ["Our DFT code, r²SCAN single point (2 atoms, 6×6×6 k-mesh): 3 s on 4 vCPUs (Intel Xeon).", "Our DFT code, HSE06 single point with band energies (2 atoms, 6×6×6 k-mesh, bands at 2 k-points): 7 s on 16 vCPUs (Intel Xeon).", "Our DFT code, r²SCAN single point with band energies (2 atoms, 432 k-points, bands at 4 k-points): 3 s on 4 vCPUs (Intel Xeon).", "Our DFT code, r²SCAN DFPT Γ-point phonons, permittivity and Born charges with their ground state (2 atoms, 6×6×6 k-mesh, 6×6×6 k-mesh for the density and further k-points of its own for the field's response): 7 s on 4 vCPUs (Intel Xeon).", "pydefect, finite-size charge corrections, 10 runs: 2 to 3 s each on 4 vCPUs, summing to 21 s.", "Its runs, timed or not, include those on the perfect crystal, and the semilocal search for the defect's structures."]}}